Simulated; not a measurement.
{"formula": "C10H4Cl5NO2S", "space_group": "P-1", "property": "band gap", "method": {"name": "HSE06, without phonons or spin–orbit coupling, but for the values that name the coupling", "program": "dft", "known_error": ""}, "notes": ["HSE06's band edges were sought on its k-mesh, at points where the ground state's bands lie at or near their edges, and where its own levels pointed to a narrower gap. So a place that symmetry doesn't fix is usually taken from those bands, and is only rough.", "Coordinates of k are in the reciprocal axes of the conventional cell."], "values": {"band_gap_eV": 3.15, "gap_type": "indirect", "valence_top_at": "near k = (0.17, 0.25, −0.28)", "conduction_bottom_at": "zone-boundary point k = (0, 0.5, 0.5)", "least_direct_gap_eV": 3.19, "least_direct_gap_at": "zone-boundary point k = (0, 0.5, 0.5)", "band_gap_with_spin_orbit_eV": 3.15}, "structure": {"cell": {"a": 6.561, "b": 10.566, "c": 10.671, "alpha": 68.87, "beta": 84.59, "gamma": 79.82}, "sites": [["C", "2i", 0.003, 0.3168, 0.022], ["C", "2i", 0.1052, 0.3371, 0.2227], ["C", "2i", 0.1025, 0.6258, 0.7462], ["C", "2i", 0.1587, 0.3078, 0.1059], ["C", "2i", 0.2043, 0.6431, 0.9494], ["C", "2i", 0.2569, 0.6141, 0.8327], ["C", "2i", 0.2613, 0.7257, 0.49], ["C", "2i", 0.3479, 0.7393, 0.3644], ["C", "2i", 0.4007, 0.0982, 0.7159], ["C", "2i", 0.4188, 0.8649, 0.2723], ["H", "2i", 0.2242, 0.3316, 0.2891], ["H", "2i", 0.3187, 0.2771, 0.0802], ["H", "2i", 0.3209, 0.6345, 0.0187], ["H", "2i", 0.417, 0.581, 0.8089], ["O", "2i", 0.2994, 0.5231, 0.3856], ["O", "2i", 0.4477, 0.6472, 0.202], ["N", "2i", 0.3657, 0.6301, 0.3145], ["S", "2i", 0.1696, 0.5803, 0.6011], ["Cl", "2i", 0.068, 0.2766, 0.8783], ["Cl", "2i", 0.2332, 0.2026, 0.5928], ["Cl", "2i", 0.2535, 0.9682, 0.1468], ["Cl", "2i", 0.2394, 0.867, 0.5359], ["Cl", "2i", 0.3214, 0.9479, 0.8163]], "relaxed_in": "r²SCAN+rVV10", "starting_structure": "a measured one from the Crystallography Open Database"}, "ground_state": {"method": "r²SCAN+rVV10", "program": "dft", "energy_above_hull_meV_per_atom": 410, "band_gap_eV": 2.33, "magnetic_order": "none"}, "notes_on_the_results": {"notes": ["Spin–orbit coupling doesn't change the gap in r²SCAN on this structure, and so is taken not to change HSE06's.", "The remaining notes are on the crystal's structure and ground state.", "Its volume ends 7% smaller than in the measured structure from which it began. The calculation leaves out thermal and zero-point expansion."]}, "run_times": {"this_property": ["HSE06 single point with band energies (46 atoms, 18 k-points, bands at 7 k-points): 50 s on 32 vCPUs (Intel Xeon).", "r²SCAN single point, 2 runs (46 atoms): 11 s (18 k-points) and 29 s (60 k-points) on 16 vCPUs (Intel Xeon).", "r²SCAN single point with band energies, 2 runs (46 atoms, 18 k-points, bands at 75 k-points): 27 to 41 s each on 16 vCPUs (Intel Xeon).", "r²SCAN+SOC single point with band energies (46 atoms, 18 k-points, with a search for the band edges over many further k-points): 20 s on 16 vCPUs (AMD EPYC).", "Together these used 61 vCPU-minutes.", "Of these, the runs added for a study of the band edges with spin–orbit coupling (methods run: r²SCAN, r²SCAN+SOC) used 34 vCPU-minutes.", "A calculation may also rest on runs that weren't added for it."]}}